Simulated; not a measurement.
{"material": "amorphous SiO₂/largely crystalline HfO₂ with an oxide layer of 75% La and 25% Sn", "family": "dipole layers between amorphous silica and largely crystalline hafnia", "design": {"dopant": "Sn", "codopant": "La", "share": 75}, "added_cations_1e14_per_cm2": {"La": 5.44, "Sn": 1.81}, "method": "Learned potentials made this structure. NEP89 quenched the two films, and PET-MAD relaxed them, and then, with every mass set to 25 u, melted the middle of the stack at 5000 K, held it at 3200 K for 4.5 ps, cooled it to 1400 K in 9 ps and then to 100 K, and relaxed it. r²SCAN at 500 eV (PAW, Γ point, dipole correction) then relaxed it for up to 12 steps, towards 0.12 eV/Å. Atoms tagged 0 stayed where the potentials put them, and those tagged 2 moved as one body. The undoped stacks' and crystalline oxides' values were calculated beforehand in the DFT code, with the same PAW files. A threshold shift is the vacuum step of a blank, which is the same stack with a layer of HfO₂, less this stack's.", "check_against_measurements": "This method missed its check: for six elements, differences between mean shifts were 0.32 V off, where 0.25 was allowed and predicting no change gives 0.44. That supports a large change's direction, and not its size. The other quantities are unchecked. No measured shift was compared for Sn.", "limits": "There is no silicon channel, gate metal or fixed charge, and the layer was put at the interface by hand. The potentials have no explicit long-range electrostatics. PET-MAD's energies favour large dipoles more than r²SCAN's do, so it probably exaggerates differences between layers. The slab's free faces can set its gap. The melt's height is fixed by an assumed volume for each oxide, which the added thickness mostly repeats.", "note": "This is one small glass. Its step scatters from glass to glass by 0.6 to 1.2 V, depending on the layer, so only the mean of many is a prediction. A state's shares are as the DFT code divides it among the atoms, and another division would give other shares.", "zero_of_the_shifts": "The blank only adds HfO₂ to HfO₂, which should shift nothing, yet its vacuum step lies 0.26 ± 0.05 V from that of the stack with no layer, for an unknown cause. So the zero of these shifts is unsure by about that much, and those from the blank were mostly more negative than the measured ones.", "threshold_shift_of_all_cells_V": {"mean": -0.511, "standard_error": 0.065, "cells": 123, "mean_from_the_stack_with_no_layer": -0.237}, "r2SCAN": {"vacuum_step_hafnia_less_silica_eV": 0.115, "slab_gap_eV": 3.514, "highest_filled_state_shares": {"Si": 0.0, "O": 0.95, "Hf": 0.04, "La": 0.01, "Sn": 0.0}, "lowest_empty_state_shares": {"Si": 0.05, "O": 0.57, "Hf": 0.02, "La": 0.12, "Sn": 0.24}, "threshold_shift_V": -1.741, "largest_force_left_eV_per_angstrom": 0.088, "dopants": {"La": {"effective_coordination_number": 5.26, "oxygen_bond_angstrom": 2.421, "share_of_its_oxygens_on_Si": 0.5, "share_of_its_oxygens_on_Hf": 0.54}, "Sn": {"effective_coordination_number": 4.77, "oxygen_bond_angstrom": 2.019, "share_of_its_oxygens_on_Si": 0.3, "share_of_its_oxygens_on_Hf": 0.5}}, "Si_O_Si_bridges": 40, "oxygens_on_one_Si": 16, "O_O_bonds": 0}, "structure_from_the_learned_potentials": {"cell_angstrom": [10.5, 10.5, 30.0], "elements": "Si Si O O Si O O Si O Si Si Si O O O O Si Si O O O O Si O O O O O Si O Si O O O O O Si O Si O Si O O O O O O O O O Si O Si Si Si Si O Si O O O O O Si Si O O O O O O Si O O O O O O Hf O O O O O Hf O O Hf O Hf O O Hf O O O Hf Hf O Hf Hf O O Hf O O O O Hf Hf O Hf Hf Hf O O O O Hf O O O O O O O Hf O Hf Hf O O Hf O O O O Hf Hf Hf O Hf O O La O O Sn O O La O O La O O O O La O O Sn La O La", "tags": "100111101110010111010010101001011010100111000111111010001110000100111010112212212112222221111121121222211212222121211112221111112122212121211122111111111111111111111", "positions_angstrom": [[8.208, 2.941, 14.352], [10.06, 7.42, 6.511], [2.42, 7.739, 7.649], [3.542, 8.089, 10.038], [8.488, 7.934, 15.738], [0.675, 3.536, 9.623], [6.211, 3.44, 10.557], [6.4, 3.985, 7.057], [3.89, 9.939, 12.012], [3.217, 0.889, 11.916], [8.716, 0.979, 11.951], [7.18, 6.887, 6.205], [9.618, 8.591, 7.563], [2.501, 0.959, 13.385], [2.889, 2.609, 8.573], [0.561, 9.426, 9.961], [10.16, 3.412, 10.919], [7.337, 4.478, 9.904], [6.654, 5.325, 6.115], [8.754, 3.937, 10.415], [2.307, 5.9, 5.854], [6.117, 7.909, 5.474], [4.837, 3.573, 11.376], [0.992, 3.598, 7.048], [3.862, 4.364, 10.275], [8.722, 7.001, 5.645], [3.962, 3.09, 15.09], [6.251, 1.048, 8.621], [8.091, 9.01, 7.928], [6.657, 3.021, 14.872], [3.432, 8.661, 8.5], [2.16, 0.94, 10.695], [10.356, 7.41, 11.587], [0.709, 1.144, 8.495], [2.371, 1.048, 20.91], [4.889, 4.062, 7.627], [5.395, 2.834, 15.885], [2.571, 5.163, 8.328], [4.986, 8.916, 6.099], [1.211, 9.456, 12.386], [1.534, 0.116, 9.447], [10.036, 7.236, 15.906], [0.806, 8.001, 5.607], [0.138, 6.085, 7.272], [6.625, 2.439, 6.476], [5.599, 9.619, 10.245], [7.386, 1.005, 11.017], [4.239, 2.116, 11.722], [9.962, 1.862, 11.358], [7.036, 5.894, 10.545], [10.474, 9.013, 11.462], [2.778, 10.134, 8.492], [1.663, 10.07, 13.792], [1.266, 2.675, 8.382], [3.678, 4.028, 8.694], [6.469, 0.862, 6.996], [4.85, 4.488, 12.705], [4.616, 8.76, 11.185], [8.26, 1.647, 13.326], [7.447, 4.266, 8.256], [7.717, 10.283, 6.94], [4.834, 8.659, 7.705], [3.55, 8.438, 5.412], [6.786, 0.104, 9.847], [1.484, 5.181, 7.102], [7.299, 7.582, 7.69], [0.37, 4.416, 11.94], [7.98, 9.587, 9.404], [9.003, 9.485, 15.836], [5.354, 0.035, 6.072], [5.187, 7.653, 12.119], [2.321, 7.546, 6.034], [4.33, 6.083, 15.291], [0.186, 6.593, 19.412], [3.695, 4.406, 24.536], [6.14, 7.9, 24.584], [10.151, 4.138, 20.273], [6.46, 6.148, 22.772], [7.577, 0.9, 23.052], [3.004, 9.732, 18.978], [3.739, 6.145, 22.576], [8.124, 7.318, 14.269], [2.753, 7.827, 20.868], [8.994, 9.648, 22.575], [7.578, 4.399, 23.058], [8.948, 7.9, 24.533], [3.694, 0.901, 24.527], [2.329, 7.897, 23.054], [6.136, 0.896, 24.577], [0.652, 8.964, 16.096], [7.745, 2.902, 18.677], [1.551, 4.564, 15.032], [1.561, 8.028, 19.191], [7.849, 5.961, 18.906], [8.942, 0.902, 24.528], [5.376, 7.764, 20.605], [3.949, 7.021, 16.952], [10.242, 6.148, 24.161], [9.258, 2.594, 15.524], [2.329, 4.399, 23.058], [4.994, 9.646, 24.156], [6.459, 2.65, 22.77], [1.214, 9.649, 22.774], [8.733, 2.651, 20.429], [10.019, 1.19, 19.725], [6.139, 4.395, 24.588], [4.556, 8.749, 16.354], [8.988, 2.653, 22.576], [4.991, 6.147, 24.164], [2.326, 0.9, 23.056], [3.738, 2.656, 22.577], [9.096, 5.936, 20.474], [7.58, 7.898, 23.058], [4.356, 10.395, 17.319], [1.21, 6.148, 22.767], [5.013, 0.96, 20.467], [0.527, 0.194, 14.771], [8.155, 7.891, 20.741], [3.867, 2.554, 20.507], [8.946, 4.406, 24.534], [3.742, 9.646, 22.571], [1.209, 2.649, 22.766], [5.542, 9.489, 18.757], [2.807, 2.519, 18.839], [0.401, 9.952, 17.773], [2.668, 4.458, 20.909], [4.358, 9.574, 20.503], [8.208, 9.573, 18.725], [10.241, 9.647, 24.163], [1.485, 0.847, 18.921], [0.89, 7.896, 24.584], [0.885, 0.9, 24.585], [4.991, 2.648, 24.163], [5.096, 4.281, 20.031], [0.889, 4.396, 24.584], [5.374, 6.448, 18.36], [3.698, 7.899, 24.526], [6.915, 7.964, 18.85], [10.24, 2.649, 24.161], [4.115, 6.132, 20.411], [7.725, 4.408, 20.996], [9.128, 9.849, 20.446], [6.465, 9.647, 22.764], [8.988, 6.15, 22.575], [1.341, 4.402, 18.833], [2.912, 6.252, 18.791], [2.162, 8.846, 14.687], [6.497, 4.515, 18.615], [5.493, 1.336, 16.518], [2.37, 5.968, 12.82], [6.727, 6.186, 12.825], [7.403, 7.651, 16.882], [0.494, 2.29, 17.676], [1.715, 6.081, 10.809], [2.0, 7.801, 17.152], [0.511, 9.333, 20.232], [5.458, 3.96, 17.047], [8.502, 4.377, 13.634], [10.364, 5.824, 13.901], [7.845, 0.89, 21.013], [2.579, 0.661, 16.899], [3.355, 4.845, 14.165], [8.863, 0.957, 17.256], [9.214, 9.925, 11.948], [1.445, 2.246, 15.599]]}, "structure_after_r2SCAN": {"cell_angstrom": [10.5, 10.5, 30.0], "elements": "Si Si O O Si O O Si O Si Si Si O O O O Si Si O O O O Si O O O O O Si O Si O O O O O Si O Si O Si O O O O O O O O O Si O Si Si Si Si O Si O O O O O Si Si O O O O O O Si O O O O O O Hf O O O O O Hf O O Hf O Hf O O Hf O O O Hf Hf O Hf Hf O O Hf O O O O Hf Hf O Hf Hf Hf O O O O Hf O O O O O O O Hf O Hf Hf O O Hf O O O O Hf Hf Hf O Hf O O La O O Sn O O La O O La O O O O La O O Sn La O La", "tags": "100111101110010111010010101001011010100111000111111010001110000100111010112212212112222221111121121222211212222121211112221111112122212121211122111111111111111111111", "positions_angstrom": [[8.305, 2.991, 14.341], [10.06, 7.42, 6.511], [2.42, 7.739, 7.649], [3.576, 8.091, 10.031], [8.634, 7.964, 15.801], [0.708, 3.537, 9.632], [6.222, 3.462, 10.531], [6.4, 3.985, 7.057], [3.883, 9.926, 12.003], [3.262, 0.902, 11.908], [8.767, 0.985, 11.964], [7.18, 6.887, 6.205], [9.618, 8.591, 7.563], [2.591, 1.014, 13.396], [2.889, 2.609, 8.573], [0.593, 9.442, 9.999], [10.202, 3.38, 10.931], [7.4, 4.446, 9.915], [6.654, 5.325, 6.115], [8.777, 3.773, 10.364], [2.307, 5.9, 5.854], [6.117, 7.909, 5.474], [4.87, 3.593, 11.378], [0.992, 3.598, 7.048], [3.878, 4.367, 10.272], [8.722, 7.001, 5.645], [4.114, 3.206, 15.189], [6.251, 1.048, 8.621], [8.091, 9.01, 7.928], [6.746, 3.093, 14.813], [3.432, 8.661, 8.5], [2.205, 0.973, 10.684], [10.462, 7.452, 11.668], [0.709, 1.144, 8.495], [2.644, 1.152, 20.972], [4.889, 4.062, 7.627], [5.577, 2.942, 15.931], [2.571, 5.163, 8.328], [4.986, 8.916, 6.099], [1.18, 9.631, 12.438], [1.55, 0.134, 9.462], [10.168, 7.244, 15.973], [0.806, 8.001, 5.607], [0.138, 6.085, 7.272], [6.625, 2.439, 6.476], [5.616, 9.663, 10.262], [7.449, 1.043, 11.004], [4.293, 2.122, 11.702], [10.054, 1.826, 11.386], [7.218, 5.862, 10.6], [10.513, 9.054, 11.513], [2.778, 10.134, 8.492], [1.72, 10.154, 13.842], [1.266, 2.675, 8.382], [3.678, 4.028, 8.694], [6.469, 0.862, 6.996], [4.908, 4.508, 12.705], [4.646, 8.767, 11.182], [8.342, 1.676, 13.336], [7.447, 4.266, 8.256], [7.717, 10.283, 6.94], [4.834, 8.659, 7.705], [3.55, 8.438, 5.412], [6.813, 0.131, 9.86], [1.484, 5.181, 7.102], [7.299, 7.582, 7.69], [0.383, 4.421, 11.934], [7.982, 9.591, 9.4], [9.172, 9.505, 15.861], [5.354, 0.035, 6.072], [5.251, 7.656, 12.09], [2.321, 7.546, 6.034], [4.467, 6.174, 15.324], [0.432, 6.741, 19.515], [3.987, 4.533, 24.607], [6.432, 8.027, 24.655], [10.393, 4.266, 20.331], [6.752, 6.275, 22.842], [7.868, 1.027, 23.122], [3.245, 9.842, 19.011], [4.031, 6.272, 22.646], [8.241, 7.319, 14.343], [3.006, 7.961, 20.934], [9.285, 9.775, 22.646], [7.869, 4.526, 23.128], [9.239, 8.028, 24.603], [3.986, 1.028, 24.598], [2.62, 8.024, 23.124], [6.427, 1.023, 24.647], [0.794, 8.996, 16.153], [7.973, 3.033, 18.739], [1.69, 4.638, 15.091], [1.816, 8.147, 19.261], [8.088, 6.085, 18.979], [9.233, 1.029, 24.599], [5.628, 7.894, 20.657], [4.158, 7.122, 17.007], [10.533, 6.275, 24.232], [9.362, 2.703, 15.518], [2.62, 4.526, 23.129], [5.285, 9.773, 24.226], [6.75, 2.777, 22.84], [1.505, 9.776, 22.844], [8.975, 2.782, 20.494], [10.233, 1.314, 19.74], [6.431, 4.522, 24.658], [4.718, 8.852, 16.372], [9.279, 2.78, 22.646], [5.282, 6.274, 24.234], [2.617, 1.027, 23.127], [4.03, 2.783, 22.648], [9.34, 6.064, 20.549], [7.872, 8.025, 23.128], [4.59, 10.485, 17.372], [1.501, 6.275, 22.837], [5.265, 1.083, 20.492], [0.672, 0.292, 14.893], [8.413, 8.02, 20.814], [4.115, 2.672, 20.572], [9.237, 4.533, 24.604], [4.033, 9.773, 22.642], [1.5, 2.776, 22.837], [5.77, 9.597, 18.796], [3.027, 2.643, 18.916], [0.626, 10.095, 17.762], [2.947, 4.591, 20.971], [4.587, 9.708, 20.562], [8.456, 9.678, 18.789], [10.532, 9.774, 24.233], [1.71, 0.955, 18.981], [1.182, 8.023, 24.654], [1.176, 1.027, 24.656], [5.282, 2.776, 24.233], [5.353, 4.39, 20.078], [1.18, 4.523, 24.654], [5.595, 6.548, 18.425], [3.989, 8.026, 24.596], [7.148, 8.087, 18.94], [10.531, 2.776, 24.231], [4.368, 6.247, 20.477], [7.983, 4.534, 21.066], [9.385, 9.976, 20.513], [6.756, 9.774, 22.834], [9.279, 6.277, 22.646], [1.582, 4.524, 18.899], [3.154, 6.385, 18.855], [2.216, 8.875, 14.661], [6.735, 4.645, 18.651], [5.708, 1.457, 16.578], [2.457, 5.947, 12.838], [6.814, 6.223, 12.877], [7.549, 7.731, 16.951], [0.712, 2.428, 17.724], [1.746, 6.068, 10.849], [2.19, 7.878, 17.199], [0.789, 9.533, 20.235], [5.75, 4.099, 17.046], [8.58, 4.416, 13.589], [10.448, 5.818, 13.984], [8.116, 1.012, 21.078], [2.837, 0.808, 16.982], [3.481, 4.926, 14.222], [9.09, 1.065, 17.317], [9.195, 9.909, 11.951], [1.672, 2.312, 15.682]]}, "run_times": ["melt and quench of 2 cells with the learned potential PET-MAD, 64 runs (165 atoms): 2,073 to 5,273 s each on 4 vCPUs (AMD EPYC, Intel Xeon).", "r²SCAN relaxation, 128 runs (165 atoms): 131 to 2,076 s each on 16 vCPUs (AMD EPYC, Intel Xeon).", "HSE06 single point, 4 runs (165 atoms): 405 to 463 s each on 16 vCPUs (AMD EPYC)."]}